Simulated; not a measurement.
{"formula": "CuGaGeTe4", "space_group": "I-4", "property": "piezoelectric response", "method": {"name": "r²SCAN+rVV10, from the Berry phases and stresses of strained cells, the Born charges and the vibrations at Γ, at 0 K, with the response to a field in r²SCAN", "program": "dft", "known_error": "In our tests of r²SCAN on three crystals like wurtzite, d₃₃ was 2 to 20% from the measured one, and a soft crystal's coefficients, or those whose electrons' and atoms' parts largely cancel, can be much further off."}, "notes": ["The coefficients are the independent ones of one domain, in Voigt's notation, with x along a and y in the plane of a and b. e is for a held strain, and d for a free crystal. Both change sign in the inverted crystal.", "The remaining notes are on the crystal's structure and ground state.", "r²SCAN+rVV10 puts Cu's and Ag's filled d levels too high, so such a compound's gap is typically 0.6 to 1.1 eV too narrow, and can close.", "With spin–orbit coupling a gap in r²SCAN+rVV10 is usually too narrow, so it needn't be nearer the real one than the gap without."], "caution": "Some of these results are doubtful; see the notes after them.", "values": {"largest_longitudinal_e_C_per_m2": 0.19, "largest_longitudinal_d_pC_per_N": 3.8, "largest_shear_d_pC_per_N": 8.6, "size_of_hydrostatic_d_pC_per_N": 0.0, "largest_longitudinal_g_mV_m_per_N": 28.5, "largest_thickness_coupling_k2_percent": 0.4, "largest_shear_thickness_coupling_k2_percent": 0.8, "largest_clamped_film_e31f_C_per_m2": 0.2, "largest_harvesting_figure_GPa": 0.3, "e_C_per_m2": {"e14": -0.04, "e15": 0.17, "e31": 0.12, "e36": -0.11}, "d_pC_per_N": {"d14": -1.3, "d15": 5.5, "d31": 4.0, "d36": -3.2}, "elastic_constants_GPa": {"C11": 60.9, "C12": 30.0, "C13": 28.6, "C33": 60.3, "C44": 30.6, "C66": 34.8, "C16": 0.1}}, "structure": {"cell": {"a": 5.891, "c": 11.668}, "sites": [["Cu", "2a", 0, 0, 0], ["Ga", "2c", 0, 0.5, 0.25], ["Ge", "2b", 0, 0, 0.5], ["Te", "8g", 0.2271, 0.2667, 0.868]], "relaxed_in": "r²SCAN+rVV10", "starting_structure": "a calculated one, made by putting other elements into a structure from the Materials Project or the Crystallography Open Database and relaxing it with the learned potential PET-OMat"}, "ground_state": {"method": "r²SCAN+rVV10", "program": "dft", "energy_above_hull_meV_per_atom": 0, "magnetic_order": "none"}, "notes_on_the_results": {"notes": ["The longitudinal e is largest in size along (x, y, z) = (0.16, 0.80, 0.58), at −0.19 C/m². Of that, +0.10 comes from the electrons with the atoms held, and −0.29 from the atoms' shifts.", "A plate's most nearly longitudinal thickness vibration has a coupling k² of up to 0.4%, with the plate's normal along (x, y, z) = (0.13, 0.84, 0.53). Along it, the static permittivity with the cell held is 15.0, and the stiffness against stretching is 73 GPa. A shear thickness vibration's k² is up to 0.8%, with the normal along (x, y, z) = (0.54, 0.46, 0.70). Its motion is along (x, y, z) = (−0.49, 0.84, −0.24), with an e of 0.16 C/m² in size and a stiffness at zero field of 23.5 GPa. The static permittivity along that normal is 15.1.", "In a film that its substrate holds in the plane, the transverse coefficient e₃₁,f, which is the charge on its faces for a stretch in the plane, is up to 0.20 C/m² in size, with the film's normal along (x, y, z) = (0.38, 0.81, 0.45). With that normal, e₃₁,f is +0.20 C/m² for a stretch along (x, y, z) = (−0.58, 0.59, −0.56), against +0.06 for one across that. Of the +0.20, −0.03 comes from the electrons with the atoms held, and +0.23 from the atoms' shifts, to which the vibration at 184 cm⁻¹ (60% Ga and 39% Te, by kinetic energy) gives +0.14. The harvesting figure e₃₁,f²/ε is up to 0.30 GPa, with the normal along (x, y, z) = (0.39, 0.81, 0.44), where the film's relative permittivity is 14.9.", "In size, the largest longitudinal d is 3.8 pC/N, along (x, y, z) = (0.12, 0.81, 0.58). The largest voltage coefficient g of a plate with electrodes on its faces, which is d over the free crystal's permittivity, both along its normal, is 28.5 mV m/N, along (x, y, z) = (0.12, 0.81, 0.57). The largest shear coefficient of any cut is 8.6 pC/N in size, with the field along c, and the shear in the plane normal to the field. The crystal isn't polar, so an equal pressure on all sides gives no polarisation.", "Spin–orbit coupling more than halves the gap in r²SCAN+rVV10, so these values, which leave it out, may be far off."]}, "run_times": {"this_property": ["r²SCAN+rVV10 finite-difference Γ-point phonons with their ground state (7 atoms, 200 k-points): 97 s on 16 vCPUs (AMD EPYC).", "r²SCAN DFPT permittivity and Born charges with their ground state (7 atoms, 200 k-points, 600-point k-mesh for the density and further k-points of its own for the field's response): 9.3 min on 4 vCPUs (Intel Xeon 6975P-C).", "r²SCAN+rVV10 single point with Berry-phase polarisation, 5 runs (7 atoms, 8×8×8 k-mesh): 16 to 28 s each on 16 vCPUs (AMD EPYC), summing to 1.9 min.", "Together these used 94 vCPU-minutes."]}}